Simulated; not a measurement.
{"formula": "Mg2Au5Al", "space_group": "Pbam", "property": "electric field gradients and quadrupole couplings", "method": {"name": "r²SCAN", "program": "dft", "known_error": "These runs use's own PAW data, which differ from the ground state's."}, "notes": ["The gradients are for atoms at rest. Vzz is the tensor's principal value of largest size. A coupling is the size of eQVzz/h, for the isotope's tabulated quadrupole moment Q (Stone, IAEA, INDC(NDS)-0833, 2021). A site's number counts its element's sites in the structure's order.", "Spin–orbit coupling is left out, which can move the gradients at and beside Au. In our tests it moved some heavy elements' by next to nothing, and Bi's in Bi₂Se₃ by over half."], "caution": "Some of these results are doubtful; see the notes after them.", "structure": {"cell": {"a": 5.628, "b": 11.144, "c": 4.337}, "sites": [["Mg", "4g", 0.1759, 0.1424, 0], ["Au", "2b", 0, 0, 0.5], ["Au", "4g", 0.183, 0.3994, 0], ["Au", "4h", 0.0656, 0.7374, 0.5], ["Al", "2d", 0, 0.5, 0.5]], "relaxed_in": "r²SCAN", "starting_structure": "a calculated one from the Alexandria database"}, "values": {"sites": {"Mg": {"Vzz_1e21_V_per_m2": 0.28, "asymmetry": 0.3, "isotope": "25Mg", "quadrupole_coupling_size_MHz": 1.33, "highest_NQR_line_MHz": 0.391}, "Au1": {"Vzz_1e21_V_per_m2": 8.61, "asymmetry": 0.52, "Vzz_axis": "at 38° to its shortest bond (to Al)", "isotope": "197Au", "quadrupole_coupling_size_MHz": 114, "highest_NQR_line_MHz": 59.5}, "Au2": {"Vzz_1e21_V_per_m2": 3.22, "asymmetry": 0.35, "Vzz_axis": "at 55° to its shortest bond (to Al)", "isotope": "197Au", "quadrupole_coupling_size_MHz": 42.5, "highest_NQR_line_MHz": 21.7}, "Au3": {"Vzz_1e21_V_per_m2": -9.52, "asymmetry": 0.25, "Vzz_axis": "along a (towards a neighbouring Au)", "isotope": "197Au", "quadrupole_coupling_size_MHz": 126, "highest_NQR_line_MHz": 63.6}, "Al": {"Vzz_1e21_V_per_m2": 1.09, "asymmetry": 0.66, "isotope": "27Al", "quadrupole_coupling_size_MHz": 3.88, "highest_NQR_line_MHz": 1.09}}}, "ground_state": {"method": "r²SCAN", "program": "dft", "energy_above_hull_meV_per_atom": 6, "magnetic_order": "none"}, "notes_on_the_results": {"notes": ["At Au1, a coarser mesh of k-points changes the gradient by 5%.", "At Au2, a coarser mesh of k-points changes the gradient by 20%.", "At Au3, a coarser mesh of k-points changes the gradient by 5%.", "By Löwdin's projections in the DFT code, Au1's d orbitals hold 9.75 electrons, and dxy + dx²−y² − (dxz + dyz)/2 − dz² is +0.01, with z along the axis of Vzz; Au2's d orbitals hold 9.74 electrons, and dxy + dx²−y² − (dxz + dyz)/2 − dz² is 0.00, with z along the axis of Vzz; Au3's d orbitals hold 9.76 electrons, and dxy + dx²−y² − (dxz + dyz)/2 − dz² is 0.00, with z along the axis of Vzz. These counts move charge from anions to cations, so they compare only between sites with like neighbours, and to about 0.03 electron. A positive imbalance makes Vzz more positive, but uneven p orbitals, which aren't counted, often outweigh it.", "The gradient at Au1, Au2 and Au3 is less sure than the known error says. Those of linear gold(I) were 11 to 38% too small, and those of square-planar gold(III) up to 1.9 mm/s off, most of all where the measured one is near zero.", "At Mg and Al, a coarser mesh of k-points may change the gradient by up to a quarter, or by 0.04 × 10²¹ V/m² where it is small."]}, "run_times": {"this_property": ["r²SCAN single point with electric field gradients (16 atoms, 640 k-points): 2.8 min on 4 vCPUs (Intel Xeon).", "r²SCAN single point with electric field gradients on a coarser k-mesh as a check (16 atoms, 336 k-points): 58 s on 4 vCPUs (Intel Xeon).", "r²SCAN single point (16 atoms, 336 k-points): 18 s on 16 vCPUs (AMD EPYC).", "Together these used 20 vCPU-minutes."]}}